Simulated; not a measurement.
{"formula": "ZnAlB", "space_group": "P-3m1", "property": "electric field gradients and quadrupole couplings", "method": {"name": "r²SCAN", "program": "dft", "known_error": "In our tests on 74 crystals, 83 quadrupole couplings of various elements lay typically 10% from the measured ones, and within 25% four times in five, though small ones can be far off."}, "notes": ["The gradients are for atoms at rest. Vzz is the tensor's principal value of largest size. A coupling is the size of eQVzz/h, for the isotope's tabulated quadrupole moment Q (Stone, IAEA, INDC(NDS)-0833, 2021)."], "caution": "Some of these results are doubtful; see the notes after them.", "values": {"sites": {"Zn": {"Vzz_1e21_V_per_m2": -5.14, "asymmetry": 0.0, "isotope": "67Zn", "quadrupole_coupling_size_MHz": 15.2, "highest_NQR_line_MHz": 4.55}, "Al": {"Vzz_1e21_V_per_m2": -0.79, "asymmetry": 0.0, "Vzz_axis": "along c", "isotope": "27Al", "quadrupole_coupling_size_MHz": 2.82, "highest_NQR_line_MHz": 0.845}, "B": {"Vzz_1e21_V_per_m2": 1.26, "asymmetry": 0.0, "isotope": "11B", "quadrupole_coupling_size_MHz": 1.23, "highest_NQR_line_MHz": 0.617}}}, "structure": {"cell": {"a": 2.97, "c": 9.443}, "sites": [["Zn", "2d", "1/3", "2/3", 0.1052], ["Al", "2c", 0, 0, 0.3249], ["B", "2d", "1/3", "2/3", 0.5068]], "relaxed_in": "r²SCAN", "starting_structure": "a calculated one from the Alexandria database"}, "ground_state": {"method": "r²SCAN", "program": "dft", "energy_above_hull_meV_per_atom": 50, "magnetic_order": "none"}, "notes_on_the_results": {"notes": ["By Löwdin's projections, Al's p orbital along the axis of Vzz holds 0.81 electrons, and the two across it 0.64 each on average. These counts move charge from anions to cations, so they compare only between sites with like neighbours, and to about 0.03 electron. In our tests an imbalance of under 0.2 electron followed the gradient poorly.", "At Zn and B, a coarser mesh of k-points may change the gradient by up to a quarter, or by 0.04 × 10²¹ V/m² where it is small."]}, "run_times": {"this_property": ["r²SCAN single point with electric field gradients (6 atoms, 6,075 k-points): 8 s on 16 vCPUs (AMD EPYC).", "r²SCAN single point with electric field gradients (6 atoms, 3,087 k-points): 12 s on 4 vCPUs (AMD EPYC).", "r²SCAN single point (6 atoms, 1,734 k-points): 11 s on 4 vCPUs (AMD EPYC).", "Together these used 3.7 vCPU-minutes."]}}